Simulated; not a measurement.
{"material": "amorphous Sn₅₅In₃₅Ga₁₀ oxide", "family": "amorphous oxide semiconductors", "design": {"base": "Sn", "second": "In", "second_percent": 35, "third": "Ga", "third_percent": 10, "fourth": null, "fourth_percent": 0}, "nominal_atomic_percent": {"Ga": 3.6, "In": 12.61, "O": 63.96, "Sn": 19.82}, "method": "One cell of this glass, which learned potentials quenched from the melt and DFT then relaxed. One cell's values scatter about the glass's. Springs kept the hot anions from pairing. So fast a quench leaves more disorder than a real glass has, and the composition may really crystallise or unmix. VASP then calculated the cells in r²SCAN+rVV10 at one k-point, without spin. A cell counts as relaxed if no force is over 0.15 eV/Å. A learned potential proposes how the ions follow a strain or a field, and directions in which it slides are pinned. That can leave one cell's modulus a fifth too high. The moduli are Voigt's averages, an upper bound. Neighbours are counted within 1.32 times the cation's usual distance to its three nearest anions, and their means are over the cations. The mean bond length averages each kind of bond's median. The formation energy is from the elements' crystals and molecules, whose runs had their own cutoff and k-meshes, with no correction. The electrons' responses are plain r²SCAN's. ε∞ is from our DFT code, by perturbation theory on a 3×3×3 mesh, with the cells as VASP had relaxed them. The ions' part of κ is VASP's, with Born charges from a finite field at one k-point. The spectrum is VASP's, of independent electrons on a 3×3×3 mesh, with the empty bands raised by HSE06's shift. Tauc's line is fitted where α is 30,000 to 200,000 per cm, and no gap is given where it ends well below the cells' lowest transitions. The index is at 633 nm, from our DFT code's ε∞, with that spectrum's dispersion.", "check_against_measurements": {"summary": "Against measurements on dense films and bulk glasses of oxides and oxynitrides, this method's mean error, and its root-mean-square error in a change, were: density 1% low and 5% (45 cases); Young's modulus 18% low and 21% (29 cases); index 1% high and 3% (34 cases); dielectric constant κ 3% low and 37% (76 cases); Tauc gap 13% low and 23% (31 cases, and 1 with no value). Over amorphous materials of all sorts, they were 1% high and 2% for 50 bond lengths, and 1% high and 13% for 53 coordination numbers. No formation energy or thermal conductivity was compared. Those cases had ε∞ from VASP's finite field at one k-point, so the index and κ with our DFT code's ε∞ haven't been compared with measurements.", "properties": {"density": {"bar": "met", "least_change_taken_as_resolved": "12%"}, "Young's modulus": {"bar": "missed, with an error in a change of 21% (23% among films), against a bar of 11% and 64% for predicting no change", "least_change_taken_as_resolved": "26%"}, "refractive index": {"bar": "missed, with an error in a change of 4.1% among films, against a bar of 3.5% and 19% for predicting no change", "least_change_taken_as_resolved": "7%"}, "dielectric constant κ": {"bar": "missed, with an error in a change of 37% (45% among films), against a bar of 15% and 90% for predicting no change", "least_change_taken_as_resolved": "57%"}, "mean bond length": {"bar": "missed, with an error in a change of 2.7% among films, against a bar of 2% and 22% for predicting no change", "least_change_taken_as_resolved": "4%"}, "mean coordination number": {"bar": "missed, with an error in a change of 13% (15% among films), against a bar of 10% and 69% for predicting no change", "least_change_taken_as_resolved": "17%"}}}, "atoms_in_the_cell": {"Ga": 3, "In": 13, "O": 64, "Sn": 20}, "density_g_per_cm3": 6.71, "youngs_modulus_gpa": 131.384, "mean_coordination": 5.806, "mean_bond_length_angstrom": 2.092, "formation_energy_ev_per_atom": -1.789, "static_dielectric_constant": 15.257, "refractive_index": 2.162, "bulk_modulus_gpa": 128.657, "shear_modulus_gpa": 49.4, "electronic_dielectric_constant": 4.42, "hse06_gap_between_levels_at_gamma_ev": 1.78, "failures": [], "structure_from_the_learned_potential": {"cubic_cell_side_angstrom": 10.814, "positions_angstrom": {"Ga": [[10.401, 4.199, 1.515], [9.686, 5.728, 6.242], [3.169, 0.146, 9.895]], "In": [[1.183, 9.603, 1.208], [5.146, 5.048, 8.455], [8.686, 2.487, 7.061], [9.217, 7.941, 4.525], [5.939, 9.482, 10.464], [2.181, 1.865, 2.211], [8.587, 0.007, 1.153], [6.495, 8.695, 2.931], [3.974, 7.037, 0.69], [0.465, 1.792, 9.864], [0.843, 4.239, 7.788], [7.632, 7.242, 7.947], [0.414, 7.329, 8.837]], "O": [[4.708, 3.3, 7.285], [9.812, 0.749, 7.608], [8.785, 4.1, 0.637], [1.004, 3.206, 0.699], [0.859, 1.199, 3.724], [7.474, 3.64, 5.531], [4.675, 0.613, 0.226], [6.507, 7.562, 4.645], [1.893, 8.521, 7.493], [8.962, 1.355, 2.622], [4.572, 3.651, 10.114], [5.52, 10.134, 4.237], [9.144, 6.596, 9.714], [10.257, 9.836, 2.301], [2.0, 3.594, 3.48], [10.267, 3.933, 6.135], [3.625, 6.645, 6.913], [10.063, 3.216, 8.84], [3.674, 6.074, 9.689], [8.614, 5.168, 7.673], [5.815, 7.892, 8.951], [4.082, 2.86, 2.034], [8.161, 9.809, 4.416], [4.1, 1.5, 5.459], [5.079, 5.55, 1.897], [6.745, 5.291, 10.127], [2.442, 8.081, 1.779], [1.663, 0.469, 8.691], [2.58, 5.375, 1.431], [4.293, 0.991, 8.607], [8.388, 7.768, 2.389], [8.71, 5.853, 4.672], [2.162, 3.011, 8.973], [1.01, 5.426, 9.556], [8.237, 9.096, 10.601], [5.059, 4.429, 4.685], [7.596, 9.383, 7.509], [3.647, 9.153, 9.798], [6.259, 5.966, 6.946], [0.279, 8.2, 0.024], [7.287, 2.972, 8.746], [9.23, 7.503, 6.616], [10.66, 9.678, 5.371], [6.367, 1.982, 3.721], [7.289, 4.517, 2.943], [4.713, 9.635, 6.634], [9.718, 0.576, 10.386], [2.136, 0.329, 6.2], [6.969, 0.304, 9.603], [6.643, 10.493, 1.735], [10.334, 9.173, 8.464], [1.87, 0.581, 0.487], [10.604, 6.049, 1.617], [0.406, 7.115, 4.334], [0.706, 6.164, 6.9], [10.105, 3.722, 3.265], [6.526, 2.409, 0.834], [5.502, 8.209, 1.188], [3.545, 0.348, 2.911], [2.788, 6.097, 4.033], [9.457, 1.83, 5.08], [1.842, 3.109, 6.312], [2.638, 8.737, 4.582], [6.895, 1.182, 6.461]], "Sn": [[9.323, 7.536, 0.675], [8.755, 10.358, 8.883], [6.653, 10.074, 5.903], [2.079, 7.218, 5.718], [6.525, 4.403, 1.106], [0.55, 2.951, 4.732], [5.766, 1.959, 9.719], [3.769, 4.552, 3.142], [1.394, 6.641, 2.671], [5.314, 1.168, 2.171], [2.589, 4.424, 10.41], [5.698, 2.627, 5.607], [3.587, 10.403, 4.874], [4.049, 8.274, 7.978], [0.639, 10.215, 7.156], [8.244, 2.91, 3.679], [8.566, 4.491, 9.503], [3.094, 1.881, 7.265], [6.728, 5.621, 4.969], [9.936, 0.134, 4.02]]}}, "structure_relaxed_by_dft": {"cubic_cell_side_angstrom": 10.807, "positions_angstrom": {"Ga": [[10.398, 4.195, 1.515], [9.679, 5.727, 6.238], [3.162, 0.137, 9.889]], "In": [[1.191, 9.599, 1.223], [5.141, 5.058, 8.431], [8.678, 2.496, 7.055], [9.232, 7.946, 4.522], [5.939, 9.476, 10.455], [2.178, 1.863, 2.206], [8.58, 0.01, 1.15], [6.485, 8.693, 2.931], [3.978, 7.038, 0.689], [0.465, 1.787, 9.869], [0.831, 4.236, 7.784], [7.627, 7.243, 7.94], [0.418, 7.327, 8.836]], "O": [[4.708, 3.301, 7.279], [9.805, 0.752, 7.597], [8.775, 4.091, 0.64], [1.008, 3.204, 0.702], [0.859, 1.193, 3.724], [7.475, 3.641, 5.523], [4.664, 0.611, 0.228], [6.462, 7.556, 4.637], [1.898, 8.515, 7.486], [8.962, 1.362, 2.61], [4.566, 3.643, 10.111], [5.51, 10.136, 4.23], [9.139, 6.576, 9.713], [10.247, 9.823, 2.305], [1.989, 3.602, 3.479], [10.262, 3.925, 6.128], [3.627, 6.627, 6.914], [10.06, 3.214, 8.85], [3.679, 6.071, 9.682], [8.608, 5.151, 7.666], [5.81, 7.883, 8.944], [4.083, 2.85, 2.049], [8.152, 9.811, 4.423], [4.097, 1.506, 5.449], [5.076, 5.544, 1.896], [6.739, 5.294, 10.123], [2.446, 8.076, 1.782], [1.654, 0.462, 8.69], [2.577, 5.368, 1.426], [4.292, 0.987, 8.595], [8.379, 7.774, 2.389], [8.704, 5.865, 4.661], [2.164, 3.009, 8.963], [1.016, 5.428, 9.551], [8.231, 9.085, 10.585], [5.052, 4.421, 4.681], [7.585, 9.381, 7.505], [3.631, 9.126, 9.802], [6.264, 5.964, 6.928], [0.28, 8.203, 0.032], [7.284, 2.969, 8.747], [9.223, 7.507, 6.614], [10.654, 9.67, 5.365], [6.368, 1.978, 3.719], [7.286, 4.52, 2.939], [4.708, 9.625, 6.635], [9.708, 0.579, 10.377], [2.133, 0.338, 6.194], [6.963, 0.306, 9.593], [6.64, 10.485, 1.735], [10.325, 9.165, 8.462], [1.859, 0.585, 0.488], [10.598, 6.049, 1.62], [0.416, 7.109, 4.331], [0.712, 6.157, 6.89], [10.099, 3.728, 3.273], [6.524, 2.403, 0.836], [5.512, 8.197, 1.183], [3.53, 0.335, 2.903], [2.801, 6.091, 4.035], [9.448, 1.821, 5.083], [1.845, 3.11, 6.303], [2.645, 8.727, 4.585], [6.887, 1.187, 6.463]], "Sn": [[9.313, 7.529, 0.675], [8.748, 10.354, 8.872], [6.644, 10.078, 5.901], [2.085, 7.204, 5.713], [6.52, 4.397, 1.104], [0.55, 2.945, 4.728], [5.759, 1.959, 9.711], [3.768, 4.544, 3.138], [1.402, 6.629, 2.67], [5.309, 1.158, 2.172], [2.591, 4.425, 10.395], [5.696, 2.633, 5.6], [3.577, 10.402, 4.865], [4.042, 8.265, 7.977], [0.638, 10.207, 7.153], [8.24, 2.907, 3.675], [8.555, 4.483, 9.5], [3.098, 1.886, 7.258], [6.725, 5.62, 4.949], [9.924, 0.135, 4.018]]}}, "run_times": ["r²SCAN response to a field in our DFT code, 4 runs (97 to 100 atoms): 28 to 35 s each on one H100."]}